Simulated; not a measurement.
{"title": "Selective deposition: a molecule's loss from a full layer of SiMe₃(NMe₂) [(dimethylamino)trimethylsilane] on bare W(110), by NH₃ [ammonia]", "notation": "A star marks what is bound to the surface. Where an atom or a bond is called the face's, it may be the layer's.", "scope": "Only a few sorts of loss were searched, and “the by-product” is whatever leaves the layer. The co-reactant has to react within the layer. Any that splits elsewhere on the metal and diffuses in is left out. No other isomer of what leaves was searched.", "series": [{"series": "Selective deposition: a molecule's loss from a layer of SiMe₃(NMe₂) [(dimethylamino)trimethylsilane] on each surface, by NH₃ [ammonia]", "what_changes": "the surface"}, {"series": "Selective deposition: a molecule's loss from a layer of each inhibitor on bare W(110), by NH₃ [ammonia]", "what_changes": "the inhibitor"}, {"series": "Selective deposition: a molecule's loss from a layer of SiMe₃(NMe₂) [(dimethylamino)trimethylsilane] on bare W(110), by each co-reactant", "what_changes": "the co-reactant"}], "method": {"slab": "The slab was cut from the bulk crystal, with 4 atomic layers. The lowest 2 are held at the bulk's places. Its pattern was then repeated in a wider cell. It carries a layer of SiC₅H₁₄N from SiMe₃(NMe₂), held by C–W and N–W bonds (SiMe₃(NMe₂) → SiC₅H₁₄N* + ½ H₂), with 3 in the cell, or 2.0 per nm². Learned potentials proposed that packing, and it's full by our own criterion. For each sort of loss up to three molecules were tried, from the half that the potential finds better held (or the nearest pairs, for a disulfide), and the easiest is given. A weaker one may go sooner, and the last ones later. For this record DFT relaxed all but the 42 held atoms of the slab's 147 (W₈₄Si₃C₁₅H₄₂N₃), in a periodic cell of 12.94 by 12.94 Å at 118° (1.48 nm²) that is 27.5 Å high.", "dft": "Plane-wave PAW DFT, with a cutoff of 510 eV (around which the plane waves fade out), a 2×2 mesh of k-points shifted from Γ by 0.5 and 0.5 of a step, Gaussian smearing of 0.2 eV and a dipole correction. Each gas is one molecule in a box, at the same cutoff. Structures were converged on r²SCAN+rVV10's own forces, to 0.03 eV/Å unless a doubt says otherwise, by our optimiser, in which a learned potential only chooses the next point. Each energy is then a single point with a search for lower electronic states, magnetic ones included. The values in optB88-vdW, rev-vdW-DF2 and RPBE are such single points on r²SCAN+rVV10's structures, and not those methods' own minima or saddles. RPBE has no dispersion term, so can put a state that dispersion binds, as it does a large adsorbed molecule, far too high.", "search_for_poses": "The bound state is the lowest unreacted one that the searches for reactions met, so only places near the reacting sites were tried.", "search_for_reactions": "The sorts of reaction were chosen by rule, from the molecule's groups and the face's sites. Each was searched with the potential PET-MAD (PET-MAD-S 1.6, learned from r²SCAN without spin), with D3(BJ) added, from many docked starts at a few sites of each kind, by climbing from half-made bonds and by driving them. DFT followed the likeliest paths of the likeliest sorts, going by their tops and by how firmly their products are held. A product is its own path's, and a lower one may lie at another site. A saddle has a negative curvature in DFT, and was followed down on both sides. No barrier was searched for between the gas, the bound state and a path's own start. A lower path, or another reaction altogether, may exist.", "warnings": "The optimiser's points go through the program's interface for dynamics, which can warn of a trajectory's energy whenever the search jumps to an unrelated structure. A real change of electronic state at a given structure shows against its single point, and is then listed as a doubt.", "states": "All of these are r²SCAN+rVV10's, unless a key names another method. An atom's number is its place in the cell, and a bonded neighbour is any atom within about 1.3 times the sum of the covalent radii, which at a saddle can be a mere contact. Energies count from the surface before the step, with any arriving gas far away. An imaginary wavenumber is from DFT's curvature along a direction that the optimiser's model gave, so its size is a lower limit. Where a molecule has no bound empty level, its LUMO is a state of its box. A d band's centre is taken from 10 eV below the Fermi level to 5 eV above. The dipole is the whole cell's, and is positive where its positive end is on top. Lists of vibrations hold the other atoms still, and so can give a smaller imaginary one. Positions are those of the molecule and the atoms that hold it, with the vacuum along +z."}, "known_errors": ["This method's transition states missed our check against measurements: r²SCAN+rVV10 put 18 of 19, mostly of small molecules on silicon and metals, lower against the gas than experiments do, and was off by 0.38 eV on average (76% of their mean size, or 3.7 decades in a rate at 250 °C), and rev-vdW-DF2 by 0.30 eV (59%). A second check judged r²SCAN+rVV10's mean errors by pass marks that we fixed beforehand. Its measurements are mostly of small molecules, and its desorptions mostly of weakly bound ones, near 200 K. The 55 free-energy barriers to desorption from metals were 22% off, mostly too high, which passes, but is no better than guessing one value for all (rev-vdW-DF2 was 30% off, mostly too low, and misses). Without Au and Ag r²SCAN+rVV10's error is 32%, which would miss. The 31 on bare oxides and graphite were 18% off, which passes (rev-vdW-DF2 was 29% off, and misses). The 20 prefactors of desorption were 1.5 decades off, mostly too high, which only just passes, but is no better than guessing one value for all. The 16 free-energy barriers to a first reaction on metals were 26% off, mostly too low, which misses (rev-vdW-DF2 was 26% off, mostly too low, and misses). The 14 free-energy barriers to a layer's decomposition on metals were 51% off, mostly too high, which misses, and is no better than guessing one value for all (rev-vdW-DF2 was 50% off, and misses). The worst was four times too high, in a perfect layer that left its fragments no free site, and 3 more layers gave no value. The 10 chances that a precursor reacts at a collision were 4.2 decades off, too high in 8, which misses, and is no better than guessing one value for all (rev-vdW-DF2 was 4.0 decades off, too high in 8, and misses). About half of those references are our estimates from the dose that saturates a face, whereas the calculation is for its best site. The 12 chances that H₂ or CH₄ reacts at a collision with a metal were 1.6 decades off, too high in 12, which passes (rev-vdW-DF2 was 1.0 decades off, too high in 10, and passes). The 43 full layers' densities were 27% off, which misses. On metals the outcome was right for 42 of 43 molecules that react on heating, and 18 of 27 that leave whole, which misses. Another 5 of its slowest cases hadn't ended. No rate was checked for a precursor of Mo, Ru or Hf, on a native oxide, or for any precursor on a layer.", "Outside the rates, energies are electronic ones, extrapolated to no smearing, with no zero-point, thermal or entropy terms and no spin–orbit coupling. They hold for this slab and coverage, and the slab's size wasn't varied for this case.", "The layer is one small, perfect patch, and its neighbours' rearranging adds noise to every energy. A molecule beside a gap, a step or an earlier loss may go much sooner. One that has made further bonds to the face or to its neighbours, which this layer leaves out, may go much later.", "These are calculated steps on ideal slabs, and no forecast of whether or where a film grows, even where the methods agree. A rule that we built on such steps called 22 of 50 published cases of selective deposition rightly (44%), where always saying “no selectivity” gets 25."], "doubts": ["Some of these results are doubtful; see the notes after them."], "binding": {"value": {"quantity": "adsorption energy, which is negative where it binds. With its sign turned it's the barrier to desorption, if none lies in the way of adsorption", "eV": {"r²SCAN+rVV10": -0.4, "optB88-vdW": -0.38, "rev-vdW-DF2": -0.32, "RPBE": -0.01}, "agreement": "The slab's 3 methods with dispersion agree on the sign, and span 0.08 eV, or 20% of r²SCAN+rVV10's value."}, "held_by": "1 bond between its N and the face's W", "shortest_distances_Å": {"its N to the face's W": 2.29}, "states": {"the surface alone": {"bonded_neighbours_Å": {"W68": "10 W at 2.63 to 3.23"}, "bader_charges_e": {"W68": -0.04}, "work_function_eV": 2.84, "d_band_centres_from_the_fermi_level_eV": {"W68": -0.26}, "dipole_e_Å": 1.8}, "the free molecule": {"bonded_neighbours_Å": {"N148": "H150 1.01, H149 1.01, H151 1.01", "H150": "N148 1.01"}, "bader_charges_e": {"N148": -1.05, "H150": 0.35}, "homo_lumo_gap_eV": {"r²SCAN+rVV10": 6.23}}, "the bound molecule": {"bonded_neighbours_Å": {"W68": "N148 2.29, 10 W at 2.74 to 3.23", "N148": "H149 1.01, H150 1.02, H151 1.02, W68 2.29", "H150": "N148 1.02"}, "bader_charges_e": {"W68": 0.24, "N148": -1.15, "H150": 0.39, "sum over the atoms from the gas": 0.03}, "work_function_eV": 2.77, "dipole_e_Å": 1.86}}, "vibrations": {"method": "r²SCAN+rVV10, harmonic, with imaginary wavenumbers written as negative", "moving_atoms": "H4N", "zero_point_energy_less_the_reactants_eV": 0.1, "wavenumbers_per_cm": [3538, 3499, 3385, 2280, 1622, 1596, 1147, 1118, 855, 582, 542, 346, 254, 179, 150]}, "positions_Å": "W68 5.02 2.20 12.73; N148 4.67 2.25 14.98; H149 5.50 2.26 15.56; H150 4.11 3.08 15.15; H151 4.10 1.45 15.26"}, "reactions": [{"sort": "the group's replacement by the co-reactant", "equation": "C₅H₁₄NSi* + NH₃ → SiMe₃(NMe₂) + NH₂*", "reacting_bonds": {"where_the_path's_search_began": "at a W atom bonded to one C and ten W, for the first molecule that was tried", "bonds_to_form": ["H149–C107"], "bonds_to_break": ["N148–H149"], "pairs_that_the_search_drew_together": ["N148–W77"], "bonds_free_to_break_or_stay": ["C107–W73", "C107–W77", "N119–W74"]}, "outcome": "One saddle was found on the path.", "values": [{"quantity": "barrier, from the bound molecule to the highest saddle", "eV": {"r²SCAN+rVV10": 1.09, "optB88-vdW": 1.21, "rev-vdW-DF2": 1.1, "RPBE": 1.6}, "agreement": "The slab's 3 methods with dispersion span 0.12 eV, or 11% of r²SCAN+rVV10's value."}, {"quantity": "energy of the highest saddle, from the reactants apart", "eV": {"r²SCAN+rVV10": 0.7, "optB88-vdW": 0.82, "rev-vdW-DF2": 0.78, "RPBE": 1.59}, "agreement": "The slab's 3 methods with dispersion agree on the sign, and span 0.12 eV, or 17% of r²SCAN+rVV10's value. RPBE, without dispersion, has the same sign as r²SCAN+rVV10."}, {"quantity": "reaction energy with all the products on the surface, from the reactants apart", "eV": {"r²SCAN+rVV10": -0.81, "optB88-vdW": -0.91, "rev-vdW-DF2": -0.76, "RPBE": -0.42}, "agreement": "The slab's 3 methods with dispersion agree on the sign, and span 0.15 eV, or 19% of r²SCAN+rVV10's value. RPBE, without dispersion, has the same sign as r²SCAN+rVV10."}, {"quantity": "reaction energy with the by-product in the gas, from the reactants apart", "eV": {"r²SCAN+rVV10": 0.1, "optB88-vdW": 0.05, "rev-vdW-DF2": 0.0, "RPBE": -1.41}, "agreement": "The slab's 3 methods with dispersion span 0.10 eV, or 100% of r²SCAN+rVV10's value. RPBE, without dispersion, has the opposite sign to r²SCAN+rVV10."}, {"quantity": "desorption energy of the by-product, which includes the surface's relaxation afterwards, with no barrier searched for", "eV": {"r²SCAN+rVV10": 0.91, "optB88-vdW": 0.95, "rev-vdW-DF2": 0.76, "RPBE": -0.99}, "agreement": "The slab's 3 methods with dispersion agree on the sign, and span 0.19 eV, or 21% of r²SCAN+rVV10's value. RPBE, without dispersion, has the opposite sign to r²SCAN+rVV10."}], "states": [{"state": "the path's start", "is": "a minimum", "energy_eV": -0.33, "lengths_Å": {"H149–C107": 4.37, "N148–H149": 1.01, "N148–W77": 3.64, "C107–W73": 2.49, "C107–W77": 2.29, "N119–W74": 2.42}, "other_bonds_since_the_reactants": "W82–N148 formed"}, {"state": "the saddle", "is": "a saddle", "energy_eV": 0.7, "lengths_Å": {"H149–C107": 1.43, "N148–H149": 1.37, "N148–W77": 2.32, "C107–W73": 2.68, "C107–W77": 2.48, "N119–W74": 2.5}, "angles_deg": {"N148–H149–C107": 173, "W73–C107–H149": 112, "W77–C107–H149": 49}, "imaginary_wavenumber_per_cm": 1243, "bonded_neighbours_Å": {"W73": "H109 2.05, 10 W at 2.66 to 3.23, C107 2.68", "W74": "N119 2.50, 10 W at 2.71 to 3.19", "W77": "H149 1.89, N148 2.32, C107 2.48, 10 W at 2.69 to 3.29", "C107": "H108 1.10, H109 1.15, Si106 1.88, W77 2.48, W73 2.68", "N119": "C118 1.48, C120 1.48, Si106 1.80, W74 2.50", "N148": "H151 1.01, H150 1.02, W82 2.21, W77 2.32", "H149": "W77 1.89"}, "bader_charges_e": {"W73": 0.03, "W74": 0.15, "W77": 0.29, "C107": -1.1, "N119": -1.46, "N148": -1.24, "H149": 0.27}, "work_function_eV": 2.62, "dipole_e_Å": 1.99, "other_bonds_since_the_reactants": "W82–N148 formed"}, {"state": "the path's end", "is": "a minimum", "energy_eV": -0.81, "lengths_Å": {"H149–C107": 1.1, "N148–H149": 2.83, "N148–W77": 2.15, "C107–W73": 4.06, "C107–W77": 3.92, "N119–W74": 2.78}, "bonded_neighbours_Å": {"W73": "10 W at 2.66 to 3.20", "W74": "10 W at 2.72 to 3.19", "W77": "N148 2.15, 10 W at 2.68 to 3.25", "C107": "H109 1.09, H108 1.10, H149 1.10, Si106 1.86", "N119": "C120 1.47, C118 1.48, Si106 1.79", "N148": "H151 1.01, H150 1.02, W77 2.15, W82 2.18", "H149": "C107 1.10"}, "bader_charges_e": {"W73": -0.08, "W74": 0.08, "W77": 0.28, "C107": -0.78, "N119": -1.45, "N148": -1.3, "H149": 0.04}, "work_function_eV": 2.8, "dipole_e_Å": 1.84, "other_bonds_since_the_reactants": "W82–N148 formed, and W73–H109 parted"}, {"state": "the surface after the step", "is": "a minimum", "lengths_Å": {"N148–W77": 2.15}, "bonded_neighbours_Å": {"W73": "10 W at 2.67 to 3.18", "W74": "10 W at 2.68 to 3.16", "W77": "N148 2.15, 10 W at 2.68 to 3.25", "N148": "H151 1.01, H150 1.02, W77 2.15, W82 2.19"}, "bader_charges_e": {"W73": -0.09, "W74": -0.1, "W77": 0.28, "N148": -1.3}, "work_function_eV": 3.11, "dipole_e_Å": 1.58, "other_bonds_since_the_reactants": "W82–N148 formed"}, {"state": "the leaving gas", "is": "a molecule of SiC₅H₁₅N", "lengths_Å": {"H149–C107": 1.09}, "bonded_neighbours_Å": {"C107": "H149 1.09, H109 1.09, H108 1.09, Si106 1.87", "N119": "C118 1.45, C120 1.45, Si106 1.73", "H149": "C107 1.09"}, "bader_charges_e": {"C107": -0.73, "N119": -1.51, "H149": -0.01}, "homo_lumo_gap_eV": {"r²SCAN+rVV10": 4.76}}], "vibrations_at_its_top": {"method": "r²SCAN+rVV10, harmonic, with imaginary wavenumbers written as negative", "moving_atoms": "C5H17N2Si", "zero_point_energy_less_the_reactants_eV": -0.02, "wavenumbers_per_cm": [3523, 3388, 3100, 3084, 3080, 3076, 3068, 3061, 3008, 3008, 2971, 2967, 2953, 2925, 2779, 2369, 1745, 1508, 1495, 1482, 1465, 1459, 1453, 1448, 1440, 1434, 1423, 1394, 1388, 1269, 1261, 1241, 1221, 1152, 1123, 1084, 1080, 1030, 990, 920, 858, 842, 822, 769, 740, 717, 694, 675, 670, 624, 596, 544, 500, 439, 430, 372, 365, 348, 342, 323, 310, 272, 252, 247, 227, 217, 209, 201, 165, 137, 120, 84, 71, 49, -1250]}, "positions_Å": {"the saddle": "W73 7.56 3.27 12.65; W74 7.30 6.06 12.73; W77 10.01 4.37 12.77; W82 12.49 5.53 12.67; Si106 8.28 5.24 16.05; C107 8.87 3.87 14.91; H108 9.33 3.06 15.50; H109 7.86 3.37 14.67; C110 9.53 6.53 16.56; H111 9.09 7.16 17.33; H112 9.86 7.18 15.74; H113 10.41 6.05 17.01; C114 7.66 4.48 17.65; H115 6.95 3.66 17.49; H116 7.18 5.22 18.30; H117 8.51 4.07 18.20; C118 5.65 5.36 15.50; N119 6.92 6.06 15.20; C120 6.78 7.46 15.69; H121 5.74 4.30 15.28; H122 4.85 5.79 14.87; H123 5.35 5.50 16.55; H124 6.60 7.49 16.77; H125 5.93 7.93 15.18; H126 7.67 8.04 15.44; N148 11.38 5.03 14.52; H149 10.12 4.51 14.65; H150 11.82 4.33 15.11; H151 11.27 5.90 15.03", "the surface after the step": "W73 7.55 3.30 12.64; W74 7.32 6.01 12.64; W77 10.02 4.36 12.72; W82 12.50 5.54 12.70; N148 11.19 5.06 14.39; H150 11.38 4.29 15.02; H151 10.88 5.86 14.94"}}], "rates": {"about": "Rates are by transition-state theory, from each named method's energies on r²SCAN+rVV10's structures, with a value for each temperature. The spread is the range of the methods' logarithms. rev-vdW-DF2 and optB88-vdW are close kin, so their agreement shows little. Gases are ideal, with their translation, rigid rotation, symmetry number and spin. Calculated vibrations are r²SCAN+rVV10's harmonic ones, of the whole molecule and of the surface's light atoms that it engages. A small imaginary one counts as real, and any under 50 cm⁻¹ is raised to that. Every site is taken to cover 0.2 nm², to match the calculated one, to ignore its neighbours and to trap each molecule that strikes it while it's empty. Desorption follows from that by detailed balance. “At once” marks a constant over kT/h, about 10¹³ s⁻¹, where this theory fails and no spread is given. A reaction's rate is how fast an unreacted site is converted for good, if that were its only reaction. A layer's group that leaves as a molecule counts as lost only once it's in the gas. The rate includes the wait for a molecule, so it can't exceed the collisions, and methods that all reach that limit may still differ on the barrier. Tunnelling, other conformers and a weakly bound molecule's free gliding are left out, so the spread isn't the whole error. These are single steps on an ideal face, and not rates of growth.", "celsius": [150, 250, 350, 450], "gas_pressure_Pa": 10, "log10_collisions_with_a_site_per_second": [4.8, 4.7, 4.7, 4.7], "the_whole_molecule": {"vibrations": "calculated", "entropy_of_adsorption_J_per_mol_K_at_250_C_and_1_bar": -150, "desorption": {"log10_rate_constant_per_second": {"r²SCAN+rVV10": [12.8, "at once", "at once", "at once"], "rev-vdW-DF2": ["at once", "at once", "at once", "at once"], "optB88-vdW": ["at once", "at once", "at once", "at once"]}}, "log10_share_of_sites_taken_if_it_did_not_react": {"r²SCAN+rVV10": [-8.0, -8.8, -9.2, -9.6], "rev-vdW-DF2": [-9.0, -9.5, -9.9, -10.1], "optB88-vdW": [-8.2, -8.9, -9.4, -9.7], "spread": [1.0, 0.7, 0.7, 0.5]}}, "reactions": [{"equation": "C₅H₁₄NSi* + NH₃ → SiMe₃(NMe₂) + NH₂*", "vibrations": "calculated", "over_its_transition_state_from_the_bound_molecule": {"log10_prefactor_per_second_at_250_C": 12.1, "arrhenius_activation_energy_eV_at_250_C": {"r²SCAN+rVV10": 0.98, "rev-vdW-DF2": 0.98, "optB88-vdW": 1.09}, "log10_rate_constant_per_second": {"r²SCAN+rVV10": [0.5, 2.7, 4.2, 5.3], "rev-vdW-DF2": [0.4, 2.6, 4.2, 5.3], "optB88-vdW": [-0.9, 1.6, 3.3, 4.5], "spread": [1.4, 1.1, 0.9, 0.8]}}, "log10_reverse_rate_constant_per_second": {"r²SCAN+rVV10": [-5.2, -2.1, 0.0, 1.6], "rev-vdW-DF2": [-5.6, -2.4, -0.3, 1.3], "optB88-vdW": [-7.9, -4.3, -1.8, 0.0], "spread": [2.7, 2.2, 1.8, 1.6]}, "desorption_of_its_by_product": {"log10_prefactor_per_second_at_250_C": 18.8, "arrhenius_activation_energy_eV_at_250_C": {"r²SCAN+rVV10": 0.84, "rev-vdW-DF2": 0.69, "optB88-vdW": 0.88}, "log10_rate_constant_per_second": {"r²SCAN+rVV10": [8.8, 10.7, 12.0, 12.9], "rev-vdW-DF2": [10.5, 12.1, "at once", "at once"], "optB88-vdW": [8.3, 10.3, 11.6, 12.6], "spread": [2.2, 1.8, null, null]}}, "log10_chance_that_a_colliding_molecule_reacts_before_it_leaves": {"r²SCAN+rVV10": [-12.3, -10.8, -9.7, -9.0], "rev-vdW-DF2": [-13.4, -11.6, -10.4, -9.6], "optB88-vdW": [-13.9, -12.0, -10.8, -9.8], "spread": [1.6, 1.2, 1.1, 0.8]}, "log10_rate_per_site_per_second": {"r²SCAN+rVV10": [-7.5, -6.1, -5.0, -4.3], "rev-vdW-DF2": [-8.6, -6.9, -5.7, -4.9], "optB88-vdW": [-9.1, -7.3, -6.1, -5.2], "spread": [1.6, 1.2, 1.1, 0.9]}}]}, "notes_on_the_results": {"doubts": ["The layer is crowded, in that its weakest molecule gains 0.3 eV less than a lone one in r²SCAN+rVV10. Any one molecule's loss can relieve that, so a fast loss may only thin the layer.", "The face has rearranged under the bound molecule, in that 1 of its W–N bonds parted. The binding includes that, and no barrier to it was searched for."]}, "run_times": ["r²SCAN+rVV10 relaxation, with the learned potential PET-MAD choosing the steps, 6 runs (129 to 151 atoms): 143 to 379 s each on 16 vCPUs (AMD EPYC).", "r²SCAN+rVV10 single point, with a search for lower electronic states, 9 runs (129 to 151 atoms): 775 to 3,726 s each on 16 vCPUs (AMD EPYC, Intel Xeon).", "r²SCAN+rVV10 relaxation of a molecule in the DFT code, with the learned potential PET-MAD choosing the steps, 2 runs (4 to 22 atoms): 13 to 284 s each on 8 vCPUs (AMD EPYC, Intel Xeon).", "r²SCAN+rVV10 single point of a molecule in the DFT code, with a search for lower electronic states, 2 runs (4 to 22 atoms): 14 to 133 s each on 8 vCPUs (AMD EPYC, Intel Xeon).", "search for the step's paths with the learned potential PET-MAD and D3(BJ) (151 atoms): 3,968 s on 32 vCPUs (Intel Xeon).", "r²SCAN+rVV10 search for saddles and their ends in the DFT code, with the learned potential PET-MAD choosing the steps (151 atoms): 2,427 s on 16 vCPUs (AMD EPYC).", "anneals by molecular dynamics, and relaxations with a learned potential, and not DFT (129 atoms): 32 s on one shared H100.", "rev-vdW-DF2 single point of a molecule in the DFT code, with a search for lower electronic states, 2 runs (4 to 22 atoms): 10 to 35 s each on 8 vCPUs (AMD EPYC, Intel Xeon).", "optB88-vdW single point of a molecule in the DFT code, with a search for lower electronic states, 2 runs (4 to 22 atoms): 10 to 36 s each on 8 vCPUs (AMD EPYC, Intel Xeon).", "RPBE single point of a molecule in the DFT code, with a search for lower electronic states, 2 runs (4 to 22 atoms): 6 to 17 s each on 8 vCPUs (AMD EPYC, Intel Xeon).", "rev-vdW-DF2 single point, with a search for lower electronic states (147 atoms): 439 s on 16 vCPUs (AMD EPYC).", "optB88-vdW single point, with a search for lower electronic states (147 atoms): 1,711 s on 16 vCPUs (Intel Xeon).", "RPBE single point, with a search for lower electronic states (147 atoms): 1,494 s on 16 vCPUs (Intel Xeon).", "rev-vdW-DF2 single points on 4 structures in the DFT code, with a search for lower electronic states (151 atoms): 1,584 s on 16 vCPUs (AMD EPYC).", "optB88-vdW single points on 4 structures in the DFT code, with a search for lower electronic states (151 atoms): 5,987 s on 16 vCPUs (Intel Xeon).", "RPBE single points on 4 structures in the DFT code, with a search for lower electronic states (151 atoms): 1,954 s on 16 vCPUs (Intel Xeon).", "r²SCAN+rVV10 force constants by finite differences in the DFT code, 9 runs (129 to 151 atoms): 905 to 12,308 s each on 16 vCPUs (AMD EPYC, Intel Xeon).", "r²SCAN+rVV10 force constants by finite differences in the DFT code, 2 runs (4 to 22 atoms): 52 to 4,710 s each on 8 vCPUs (AMD EPYC, Intel Xeon)."]}